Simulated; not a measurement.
{"formula": "Hf4NbIn3", "space_group": "P4/mmm", "property": "relaxed structure and formation energy", "method": {"name": "r²SCAN", "program": "dft", "known_error": "On alloys and other crystals with few anions or none in our tests, it missed measured formation enthalpies by 0.05 eV per atom and volumes by 1.5% on average. Its competing phases and elements may have used any of our builds. Put on one zero, their energies agreed within 0.13 meV per atom in nine of ten, but about one magnetic run in fifty ended in another state."}, "notes": ["DFT took every step of the relaxation. No distortion of lower symmetry was looked for, except any that an order of spins or orbitals brings, so the crystal may be unstable against one.", "The values with spin–orbit coupling rest on a further run, with no atom moved. All the others leave it out.", "The hull is built from a list of measured and predicted phases of these elements, in the same method. Most of those were relaxed by a learned potential and then loosely by DFT, which in a few left the potential's cell as it was.", "In our tests the cohesive energies of 22 transition metals missed by 0.4 eV per atom on average, and a compound carries its elements' errors in proportion.", "The states at the Fermi level are averaged over about 0.1 eV.", "A label such as Hf1 counts that element's sites, in the structure's order.", "The formation energy is relative to hcp Hf, bcc Nb and tetragonal In.", "Our list of phases has no other structure of this formula, so none was compared."], "caution": "Some of these results are doubtful; see the notes after them.", "values": {"formation_energy_eV_per_atom": -0.157, "energy_above_hull_meV_per_atom": 69, "cohesive_energy_eV_per_atom": 5.04, "band_gap_eV": 0.0, "states_at_fermi_level_per_eV_per_atom": 0.55, "unenhanced_sommerfeld_coefficient_mJ_per_K2_per_mol_of_atoms": 1.3, "density_g_per_cm3": 11.24, "volume_Å3_per_atom": 21.26, "magnetic_order": "none", "formation_energy_with_spin_orbit_eV_per_atom": -0.16, "band_gap_with_spin_orbit_eV": 0.0, "states_at_fermi_level_with_spin_orbit_per_eV_per_atom": 0.58, "dimensions_of_bonding": 3, "is_polar": false, "nearest_neighbours_Å": {"Hf–Nb": 2.88, "Hf–In": 3.07}, "neighbours": {"Hf1": "4 Nb at 2.88 Å, 4 In at 3.07 Å and 5 Hf (1 at 3.18 and 4 at 3.40 Å)", "Hf2": "8 In (4 at 3.08 and 4 at 3.09 Å) and 4 Hf at 3.40 Å", "Nb": "8 Hf at 2.88 Å, 4 Nb at 3.40 Å and 2 In at 3.50 Å", "In1": "8 Hf at 3.09 Å and 4 In at 3.40 Å", "In2": "8 Hf (4 at 3.07 and 4 at 3.08 Å), 4 In at 3.40 Å and 1 Nb at 3.50 Å"}, "lowest_mixture_of_other_formulas": [{"formula": "Hf3NbIn2", "space_group": "Cmmm", "share_of_atoms": 0.75, "formation_energy_eV_per_atom": -0.215, "structure_is_from": "Alexandria"}, {"formula": "HfIn", "space_group": "P4/mmm", "share_of_atoms": 0.25, "formation_energy_eV_per_atom": -0.257, "structure_is_by_analogy": true}], "energy_above_that_mixture_meV_per_atom": 69}, "structure": {"cell": {"a": 3.396, "c": 14.752}, "sites": [["Hf", "2g", 0, 0, 0.1077], ["Hf", "2g", 0, 0, 0.3677], ["Nb", "1c", 0.5, 0.5, 0], ["In", "1d", 0.5, 0.5, 0.5], ["In", "2h", 0.5, 0.5, 0.2371]], "relaxed_in": "r²SCAN", "before_relaxation": {"source": "a calculated one from the Alexandria database", "space_group": "P4/mmm", "cell": {"a": 3.391, "c": 15.015}, "sites": [["Hf", "2g", 0, 0, 0.1063], ["Hf", "2g", 0, 0, 0.3674], ["Nb", "1c", 0.5, 0.5, 0], ["In", "1d", 0.5, 0.5, 0.5], ["In", "2h", 0.5, 0.5, 0.2376]]}}, "notes_on_the_results": {"notes": ["Started from a learned potential's guess instead, DFT relaxes the crystal into another form, which isn't clearly lower.", "No lower state came from starting with parallel or opposed spins."]}, "run_times": {"relaxation_and_ground_state": ["The learned potential PET-MAD, first guess at the structure, which DFT may not use (8 atoms): 15 s on 4 vCPUs (AMD EPYC).", "r²SCAN single point, 20 runs: from 11 s (8 atoms, 256 k-points, light settings) to 73 s (16 atoms, 128 k-points, spin-polarised, light settings) on 4 vCPUs (Intel Xeon), summing to 11 min.", "r²SCAN single point, 2 runs (16 atoms, spin-polarised, light settings): 19 s (98 k-points) and 19 s (128 k-points) on 16 vCPUs (AMD EPYC).", "r²SCAN relaxation, 3 runs (8 atoms): from 30 s (98 k-points, 5 steps) to 48 s (288 k-points, 5 steps) on 4 vCPUs (Intel Xeon), summing to 1.8 min.", "r²SCAN relaxation (8 atoms, 484 k-points, 6 steps): 13 s on 16 vCPUs (AMD EPYC).", "r²SCAN single point with band energies (8 atoms, 256 k-points, bands at 141 k-points): 31 s on 4 vCPUs (Intel Xeon).", "r²SCAN single point with density of states (8 atoms, 100 k-points, 800-point k-mesh for the density of states): 24 s on 4 vCPUs (Intel Xeon).", "r²SCAN+SOC single point with density of states (8 atoms, 100 k-points, 800-point k-mesh for the density of states): 18 s on 16 vCPUs (AMD EPYC).", "Together these used 74 vCPU-minutes."]}}